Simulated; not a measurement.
{"formula": "Ga4AsP3", "space_group": "P-43m", "property": "vacancy", "of": {"defect": "Ga vacancy", "charge": 0}, "method": {"name": "r²SCAN supercell, relaxed in a fixed cell", "program": "dft", "known_error": "In 25 pure metals the vacancy's energy was 0.3 eV from the measured one on average and up to 1.1 eV off, and five vacancies other than O's in compounds with a gap were 0.2 to 1.1 eV too low; no alloy or metallic compound was checked, and of magnetic compounds only two oxides, whose O vacancies were 0.3 and 0.9 eV too high."}, "notes": ["It is in a supercell of 64 atoms that repeats every 11.0 Å.", "In the compound the chemical potential of Ga is at most its element's, and wherever it is lower, the vacancy costs less by as much.", "This functional tends to spread holes that may really be localised, with a distortion and a deep level, and no starting structure was made to localise a single one.", "Only the neutral defect was calculated, though in a crystal with a gap a charged one may cost less.", "The remaining notes are on the crystal's structure and ground state.", "The gap in r²SCAN is typically 20 to 30% too narrow, by our tests."], "caution": "Some of these results are doubtful; see the notes after them.", "values": {"formation_energy_with_its_atom_put_in_its_element_eV": 4.47, "the_same_with_no_atom_moved_eV": 4.71, "element_as": "α-Ga (space group Cmce)", "change_of_net_moment_muB": null}, "structure": {"cell": {"a": 5.505}, "sites": [["Ga", "4e", 0.2542, 0.2542, 0.2542], ["As", "1a", 0, 0, 0], ["P", "3c", 0, 0.5, 0.5]], "relaxed_in": "r²SCAN", "starting_structure": "an ordered model of a disordered alloy, made by putting other elements into a structure from the Materials Project or the Crystallography Open Database and relaxing it with the learned potential PET-OMat"}, "ground_state": {"method": "r²SCAN", "program": "dft", "energy_above_hull_meV_per_atom": 6, "magnetic_order": "none"}, "notes_on_the_results": {"notes": ["The energy with no atom moved is rough, since it adds the gain by relaxing as found on the relaxation's coarser k-points.", "Relaxing moves the nearest atoms: 3 P by 0.10 Å inwards; 1 As by 0.31 Å inwards.", "It has a moment of 1.70 μB. This cell's electrons don't divide between the spins in whole numbers, as a lone defect's would, so its moment is unsure. The crystal's gap in r²SCAN is 1.57 eV, and the vacancy leaves 3.0 holes in the valence band or near it. Electrons or holes crowd the band of so small a cell, and an estimate of that, 0.05 eV, has been taken off the energy.", "The final run's finer k-points raised the vacancy's energy by 0.30 eV, which is included. A learned potential (PET-OMat) gave DFT its first guess, and found no other low minimum by pushing the atoms around this vacancy. From the undistorted crystal, DFT reached the same energy. Two further starting structures for DFT had a new bond between two of the vacancy's anions. Those gave no clearly lower form."]}, "run_times": {"this_property": ["The learned potential PET-OMat, relaxations of a supercell with a vacancy (63 atoms, 1 defect position): 33 s on 16 vCPUs (AMD EPYC).", "r²SCAN relaxation in a fixed cell, 9 runs (4 k-points): from 19 s (63 atoms, 5 steps) to 42 s (63 atoms, spin-polarised, 4 steps) on 16 vCPUs (AMD EPYC), summing to 4.6 min.", "r²SCAN single point, 10 runs (63 atoms, spin-polarised): from 16 s (4 k-points) to 90 s (3×3×3 k-mesh) on 16 vCPUs (AMD EPYC), summing to 4.8 min.", "r²SCAN single point, 2 runs (8 atoms): 5 s (32 k-points) and 9 s (6×6×6 k-mesh) on 4 vCPUs.", "Together these used 2.7 vCPU-hours.", "Its runs, timed or not, include those on the perfect crystal, but not any shared ones behind its element's energy."]}}